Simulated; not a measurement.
{"formula": "Mo2Ni6Ir", "space_group": "Fmmm", "property": "relaxed structure and formation energy", "method": {"name": "r²SCAN", "program": "dft", "known_error": "On alloys and other crystals with few anions or none in our tests, it missed measured formation enthalpies by 0.05 eV per atom and volumes by 1.5% on average. Its competing phases and elements may have used any of our builds. Put on one zero, their energies agreed within 0.13 meV per atom in nine of ten, but about one magnetic run in fifty ended in another state."}, "notes": ["A learned potential took the relaxation's first steps, and DFT finished it. No distortion of lower symmetry was looked for, except any that an order of spins or orbitals brings, so the crystal may be unstable against one.", "The values with spin–orbit coupling rest on a further run, with no atom moved. All the others leave it out.", "The hull is built from a list of measured and predicted phases of these elements, in the same method. Most of those were relaxed by a learned potential and then loosely by DFT, which in a few left the potential's cell as it was.", "In our tests the cohesive energies of 22 transition metals missed by 0.4 eV per atom on average, and a compound carries its elements' errors in proportion.", "The states at the Fermi level are averaged over about 0.1 eV.", "A label such as Ni1 counts that element's sites, in the structure's order.", "The formation energy is relative to bcc Mo, ferromagnetic fcc Ni and fcc Ir.", "Our list of phases has no other structure of this formula, so none was compared."], "structure": {"cell": {"a": 3.695, "b": 10.502, "c": 11.137}, "sites": [["Mo", "8i", 0, 0, 0.3363], ["Ni", "8h", 0, 0.3269, 0], ["Ni", "16m", 0, 0.1699, 0.1684], ["Ir", "4a", 0, 0, 0]], "relaxed_in": "r²SCAN", "before_relaxation": {"source": "a calculated one from the Alexandria database", "space_group": "Fmmm", "cell": {"a": 3.736, "b": 10.644, "c": 11.23}, "sites": [["Mo", "8i", 0, 0, 0.3367], ["Ni", "8h", 0, 0.3274, 0], ["Ni", "16m", 0, 0.169, 0.1684], ["Ir", "4a", 0, 0, 0]]}}, "values": {"formation_energy_eV_per_atom": 0.007, "energy_above_hull_meV_per_atom": 109, "cohesive_energy_eV_per_atom": 5.14, "band_gap_eV": 0.0, "states_at_fermi_level_per_eV_per_atom": 0.96, "unenhanced_sommerfeld_coefficient_mJ_per_K2_per_mol_of_atoms": 2.26, "density_g_per_cm3": 11.32, "volume_Å3_per_atom": 12.0, "magnetic_order": "none", "formation_energy_with_spin_orbit_eV_per_atom": 0.005, "band_gap_with_spin_orbit_eV": 0.0, "states_at_fermi_level_with_spin_orbit_per_eV_per_atom": 0.95, "dimensions_of_bonding": 3, "is_polar": false, "nearest_neighbours_Å": {"Ni–Ni": 2.45, "Mo–Ni": 2.57, "Ni–Ir": 2.59}, "neighbours": {"Mo": "8 Ni (6 at 2.57 and 2 at 2.59 Å), 2 Ir at 2.60 Å and 2 Mo at 2.67 Å [cuboctahedron]", "Ni1": "8 Ni (2 at 2.45, 2 at 2.50 and 4 at 2.63 Å), 2 Mo at 2.57 Å and 2 Ir at 2.59 Å [cuboctahedron]", "Ni2": "8 Ni at 2.48 to 2.63 Å, 3 Mo (2 at 2.57 and 1 at 2.59 Å) and 1 Ir at 2.59 Å [cuboctahedron]", "Ir": "8 Ni at 2.59 Å and 4 Mo at 2.60 Å [cuboctahedron]"}, "shortest_distances_of_other_pairs_Å": {"Ir–Ir": 3.69}, "lowest_mixture_of_other_formulas": [{"formula": "MoNi3", "space_group": "Pmmn", "share_of_atoms": 0.444, "formation_energy_eV_per_atom": -0.054, "structure_is_from": "the Materials Project"}, {"formula": "MoNi2Ir", "space_group": "Pnma", "share_of_atoms": 0.444, "formation_energy_eV_per_atom": -0.175, "structure_is_from": "Alexandria"}, {"formula": "Ni", "share_of_atoms": 0.111}], "energy_above_that_mixture_meV_per_atom": 109}, "notes_on_the_results": {"notes": ["No lower state came from starting with parallel or opposed spins. The first, coarse run had moments, which died in the relaxation."]}, "run_times": {"relaxation_and_ground_state": ["The learned potential PET-OMat, first guess at the structure, which DFT may not use (9 atoms): 9 s on 4 vCPUs (AMD EPYC).", "r²SCAN single point, 17 runs (9 atoms): from 11 s (320 k-points, light settings) to 47 s (375 k-points, spin-polarised, light settings) on 4 vCPUs (Intel Xeon), summing to 7.7 min.", "r²SCAN single point, 4 runs (spin-polarised, light settings): from 12 s to 31 s (both of those: 18 atoms, 160 k-points) on 16 vCPUs (Intel Xeon), summing to 93 s.", "r²SCAN relaxation, 2 runs (9 atoms, 375 k-points, spin-polarised, 6 steps): 21 to 28 s each on 16 vCPUs (Intel Xeon).", "r²SCAN single point with band energies (9 atoms, 375 k-points, bands at 373 k-points): 18 s on 16 vCPUs (Intel Xeon).", "r²SCAN single point with density of states (9 atoms, 192 k-points, 1,536-point k-mesh for the density of states): 15 s on 16 vCPUs (Intel Xeon).", "r²SCAN+SOC single point with density of states (9 atoms, 192 k-points, 1,536-point k-mesh for the density of states): 35 s on 16 vCPUs (Intel Xeon).", "Together these used 87 vCPU-minutes."]}}